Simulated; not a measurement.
{"formula": "CuGaO2", "space_group": "R-3m", "property": "electric field gradients and quadrupole couplings", "method": {"name": "r²SCAN", "program": "dft", "known_error": "In our tests on 74 crystals, 83 quadrupole couplings of various elements lay typically 10% from the measured ones, and within 25% four times in five, though small ones can be far off."}, "notes": ["The gradients are for atoms at rest. Vzz is the tensor's principal value of largest size. A coupling is the size of eQVzz/h, for the isotope's tabulated quadrupole moment Q (Stone, IAEA, INDC(NDS)-0833, 2021).", "The remaining notes are on the crystal's structure and ground state.", "r²SCAN puts Cu's and Ag's filled d levels too high, so such a compound's gap is typically 0.8 to 1.5 eV too narrow, and can close."], "values": {"sites": {"Cu": {"Vzz_1e21_V_per_m2": -7.85, "asymmetry": 0.0, "Vzz_axis": "along c (towards a neighbouring O)", "isotope": "63Cu", "quadrupole_coupling_size_MHz": 41.7, "highest_NQR_line_MHz": 20.9}, "Ga": {"Vzz_1e21_V_per_m2": 2.92, "asymmetry": 0.0, "isotope": "69Ga", "quadrupole_coupling_size_MHz": 12.1, "highest_NQR_line_MHz": 6.04}, "O": {"Vzz_1e21_V_per_m2": 2.01, "asymmetry": 0.0, "isotope": "17O", "quadrupole_coupling_size_MHz": 1.24, "highest_NQR_line_MHz": 0.373}}}, "structure": {"cell": {"a": 2.966, "c": 17.148}, "sites": [["Cu", "3a", 0, 0, 0], ["Ga", "3b", 0, 0, 0.5], ["O", "6c", 0, 0, 0.1079]], "relaxed_in": "r²SCAN", "starting_structure": "a calculated one from the Materials Project"}, "ground_state": {"method": "r²SCAN", "program": "dft", "energy_above_hull_meV_per_atom": 0, "magnetic_order": "none"}, "notes_on_the_results": {"notes": ["By Löwdin's projections, Cu's d orbitals hold 9.67 electrons, and dxy + dx²−y² − (dxz + dyz)/2 − dz² is +0.29, with z along the axis of Vzz. These counts move charge from anions to cations, so they compare only between sites with like neighbours, and to about 0.03 electron. A positive imbalance makes Vzz more positive, but uneven p orbitals, which aren't counted, often outweigh it."]}, "run_times": {"this_property": ["r²SCAN single point with electric field gradients (4 atoms, 1,323 k-points): 3 s on 4 vCPUs (AMD EPYC).", "r²SCAN single point (4 atoms, 1,323 k-points): 4 s on 4 vCPUs (AMD EPYC).", "Together these used 28 vCPU-seconds."]}}